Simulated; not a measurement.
{"formula": "TaSe2", "space_group": "P6_3/mmc", "property": "vacancy", "of": {"defect": "Se vacancy", "charge": 0}, "method": {"name": "r²SCAN+rVV10 supercell, relaxed in a fixed cell", "program": "dft", "known_error": "In 25 pure metals the vacancy's energy was 0.3 eV from the measured one on average and up to 1.1 eV off; no alloy or metallic compound was checked, and of magnetic compounds only two oxides, whose O vacancies were 0.3 and 0.9 eV too high."}, "notes": ["An element's sites are numbered in the order in which the structure lists them.", "The values leave out spin–orbit coupling.", "The remaining notes are on the crystal's structure and ground state.", "The magnetic orders were compared without spin–orbit coupling, which is strong on Ta, and can change which is lowest.", "r²SCAN+rVV10 can give a metal moments that are too large, or that the real one lacks, and can choose the wrong order."], "structure": {"cell": {"a": 3.47, "c": 25.371}, "sites": [["Ta", "2a", 0, 0, 0], ["Ta", "2b", 0, 0, 0.25], ["Se", "4f", "1/3", "2/3", 0.0646], ["Se", "4f", "1/3", "2/3", 0.6848]], "relaxed_in": "r²SCAN+rVV10", "starting_structure": "a calculated one from the Materials Project"}, "values": {"formation_energy_with_its_atom_put_in_its_element_eV": null, "element_as": null, "change_of_net_moment_muB": null}, "ground_state": {"method": "r²SCAN+rVV10", "program": "dft", "energy_above_hull_meV_per_atom": 9, "magnetic_order": "antiferromagnetic"}, "notes_on_the_results": {"notes": ["Its energy isn't settled. The crystal itself has a lower form, into which the defect lets it relax. With the atom put back, the supercell of 144 atoms relaxes to 4 meV per atom under the crystal, or 0.52 eV in all. There Ta has moved furthest, by 0.19 Å, and to within 0.1 Å the space group is Pmc2_1. In a metal, so small a gain may come from the sampling of k-points. In a supercell of 144 atoms that repeats every 10.4 Å, the calculation gave 2.42 eV for the vacancy on Se1, against trigonal Se (space group P3_121). The vacancy is set against the supercell relaxed without it, which lies 0.52 eV under the undistorted crystal. The cell's net moment changed by 0.17 μB. A lone vacancy's energy in this crystal may be very different, so nothing here counts as a value. A learned potential (PET-OMat) gave DFT its first guess.", "The remaining notes are on the crystal's structure and ground state.", "The crystal lies 9 meV per atom above another structure of this formula, a measured one (COD 2310532) in space group P6_3/mmc too but with its atoms arranged differently."]}, "run_times": {"this_property": ["Choice of a supercell: 2 s on 16 vCPUs (AMD EPYC).", "The learned potential PET-OMat, relaxations of a supercell with a vacancy (143 atoms, 4 defect positions): 3.1 min on 16 vCPUs (AMD EPYC).", "r²SCAN+rVV10 relaxation in a fixed cell, 9 runs (8 k-points, spin-polarised): from 12 min (144 atoms, 10 steps) to 33 min (143 atoms, 15 steps) on 16 vCPUs (AMD EPYC), summing to 2.9 h.", "r²SCAN+rVV10 single point, 6 runs (spin-polarised): from 46 s (48 atoms, 24 k-points) to 10 min (143 atoms, 8 k-points) on 16 vCPUs (AMD EPYC), summing to 32 min.", "r²SCAN+rVV10 single point, 8 runs (48 k-points, spin-polarised): from 10 min to 32 min (both of those: 143 atoms) on 32 vCPUs (Intel Xeon), summing to 2.8 h.", "Together these used 144 vCPU-hours.", "Its runs, timed or not, include those on the perfect crystal, but not any shared ones behind its element's energy."]}}